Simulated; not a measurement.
{"material": "amorphous Ta₇₁Si₂₄Ga₅ oxide", "nominal_atomic_percent": {"Ga": 1.5, "O": 69.97, "Si": 7.21, "Ta": 21.32}, "how_its_cells_were_made": "The learned potential PET-MAD-S 1.6 cooled 6 melts of about 101 atoms (starting temperature 4200 to 4500 K) at 93 to 98 K/ps, with its pressure corrected to DFT's, to 45% of their starting temperature, and then to 300 K in a few ps. VASP, in r²SCAN+rVV10 without spin, then relaxed each glass's atoms and volume at 0 K. Springs kept the hot anions from pairing. So fast a quench leaves more disorder than a real glass has, and the composition may really crystallise or unmix.", "cell": "Number 6 of 6. One cell's values scatter about the glass's.", "atoms_in_the_cell": {"Ga": 1, "O": 70, "Si": 8, "Ta": 21}, "structure": {"method": "A learned potential's quench, last relaxed in r²SCAN+rVV10 by our DFT code.", "cubic_cell_side_angstrom": 11.201, "positions_angstrom": {"Ga": [[8.88, 8.77, 6.37]], "O": [[7.45, 2.83, 3.61], [2.53, 9.3, 4.95], [9.76, 1.61, 5.38], [8.08, 5.32, 2.21], [0.25, 2.36, 3.72], [2.5, 4.47, 8.53], [3.31, 2.36, 4.86], [3.01, 1.95, 7.47], [2.7, 0.95, 2.69], [4.13, 2.04, 9.59], [5.28, 3.44, 6.92], [10.24, 6.6, 2.74], [7.59, 0.03, 3.15], [8.28, 7.51, 0.17], [7.25, 4.84, 7.78], [9.89, 10.29, 5.85], [7.34, 9.23, 4.85], [9.36, 3.79, 6.59], [0.19, 5.45, 5.94], [9.13, 6.36, 8.98], [3.9, 5.71, 4.89], [9.04, 7.12, 5.54], [0.66, 1.98, 9.36], [6.87, 7.55, 8.64], [9.19, 8.92, 2.26], [4.84, 10.05, 10.45], [8.86, 3.12, 1.28], [9.37, 1.19, 10.6], [2.35, 3.33, 11.1], [10.39, 8.43, 10.47], [6.4, 9.59, 1.35], [2.31, 9.24, 9.69], [6.42, 5.44, 5.37], [2.46, 5.66, 1.05], [10.08, 4.57, 3.94], [6.8, 1.9, 8.96], [8.69, 3.57, 9.77], [0.8, 7.07, 8.78], [0.91, 9.6, 7.29], [6.46, 3.32, 0.41], [5.13, 2.01, 3.0], [5.18, 0.18, 7.21], [4.37, 7.54, 9.66], [0.27, 0.93, 1.04], [3.02, 3.53, 2.48], [11.02, 4.57, 8.42], [6.76, 7.48, 3.06], [7.49, 9.72, 10.08], [2.29, 6.87, 6.64], [3.92, 7.39, 3.03], [7.21, 1.31, 5.88], [0.54, 3.99, 1.69], [3.37, 8.41, 0.7], [5.28, 10.98, 4.68], [6.69, 0.65, 0.11], [0.0, 10.72, 9.65], [4.95, 8.83, 7.51], [7.55, 10.12, 7.02], [1.51, 0.61, 5.71], [0.08, 8.25, 5.14], [4.98, 8.09, 5.15], [1.58, 6.83, 3.72], [9.73, 1.06, 8.11], [4.99, 6.09, 7.54], [10.21, 5.76, 0.44], [5.48, 4.96, 2.68], [0.73, 8.09, 1.38], [1.12, 3.15, 6.22], [0.27, 10.49, 3.6], [9.65, 8.78, 8.12]], "Si": [[3.73, 8.85, 10.39], [2.09, 4.09, 1.3], [2.26, 2.0, 6.03], [5.95, 4.95, 6.86], [3.54, 2.21, 3.25], [5.29, 7.47, 8.33], [6.34, 10.29, 11.07], [10.57, 0.98, 9.56]], "Ta": [[5.81, 9.75, 6.04], [9.92, 4.58, 1.88], [0.86, 10.02, 5.39], [10.64, 3.32, 5.28], [6.54, 1.18, 4.08], [8.85, 0.51, 6.57], [8.45, 8.11, 9.57], [0.53, 9.03, 9.01], [2.38, 2.78, 9.32], [2.99, 7.37, 5.0], [10.59, 6.62, 4.63], [1.18, 5.62, 7.71], [5.18, 1.84, 7.98], [7.48, 9.21, 2.85], [0.78, 0.87, 2.71], [5.49, 6.36, 3.97], [9.05, 4.65, 8.34], [6.94, 3.89, 2.14], [10.05, 7.62, 1.0], [2.38, 7.31, 1.87], [7.71, 2.16, 10.69]]}}, "density": {"method": "The volume that VASP's r²SCAN+rVV10 gave after the learned potential's quench.", "known_error": "It was 4% from the measured density (root mean square) in 45 oxide glasses and dense films.", "g_per_cm3": 6.16}, "thermal_conductivity": {"method": "Calculated by the harmonic theory of Allen and Feldman, in r²SCAN+rVV10 without spin, by our plane-wave PAW DFT code. That relaxed the cell's atoms again at its volume, to 0.003 eV/Å, and found its force constants by perturbation theory, at 500 eV and Γ. They were interpolated to 4×4×4 wavevectors, with the long-ranged forces of the Born charges. A mode's diffusivity sums its couplings to the others by the heat flux, and we gave that sum's delta function a Gaussian's standard deviation of 1.2 meV, which is four spacings of the lower half of the modes. The modes have Bose–Einstein statistics, and the structure is frozen at every temperature. Anharmonicity, the long free paths of sound waves, any electrons' heat and a film's interfaces are left out.", "known_error": "It usually reads low, and it failed its check on films. For about 55 bulk oxide glasses at room temperature, it gave a median 0.8 of the measured value, and 0.65 to 1.1 for eight in ten. About a quarter of those were measured as diffusivities, which we multiplied by our own heat capacities. For 19 oxide and nitride films the median was 0.8 too, but that range was 0.5 to 1.6, and it predicted the changes between one laboratory's films no better than assuming none. In–Zn and In–Ga–Zn oxides read 0.45 to 0.75, and no oxide of Hf or Zr could be checked. Other temperatures are nearly unchecked, and the cold values can be much lower still, as Si₃N₄'s was at 100 K.", "cautions": ["Some of these results are doubtful; see the notes after them."], "at_300_k_w_per_m_k": 0.642, "along_x_y_and_z_at_300_k_w_per_m_k": [0.584, 0.678, 0.664], "by_temperature_w_per_m_k": {"100 K": 0.345, "150 K": 0.455, "200 K": 0.534, "250 K": 0.595, "300 K": 0.642, "400 K": 0.708, "500 K": 0.749, "600 K": 0.776}, "notes_on_the_results": {"cautions": ["In this cell, some interpolated modes away from Γ are imaginary, and are left out."]}}, "dielectric_response": {"method": "Perturbation theory in r²SCAN+rVV10 by our DFT code, on a shifted 2×2×2 mesh, with the ions' part from the harmonic modes at Γ. One soft mode can dominate that part in a cell.", "known_error": "These weren't themselves checked against measurements. In 356 oxide cells both constants were a median 2% above those of a method in VASP, whose static constant erred by about 25% against measured oxides. That one was 1.6 to 1.8 times too high for five of nine films with much La or Zr, and only 0.4 to 0.6 of the four highest measured constants, those of Nb₂O₅, SrTa₂O₆, LaLuO₃ and a bismuth borate.", "electronic_dielectric_constant": 3.65, "static_dielectric_constant": 13.6, "mean_born_charges_e": {"Ga": 3.03, "O": -2.25, "Si": 4.08, "Ta": 5.82}}, "run_times": ["r²SCAN+rVV10 relaxation, perturbation theory with a field and Allen–Feldman sums in our DFT code (100 atoms): 603 s on 16 vCPUs (AMD EPYC)."]}